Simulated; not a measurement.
{"fragment": "NH2NH", "formula": "H3N2", "face": "Ru(0001)", "about": "Part of a network of reactions for the thermal atomic layer deposition of Ru on itself. The slab was cut from the crystal at rev-vdW-DF2's lattice (a = 2.711, c = 4.276 Å), and is 6.4 Å thick, with its lowest 50% of atoms held. In rev-vdW-DF2's tests of this slab with Cl, CO and an adatom, a finer k-mesh than the energies' moved an energy of adsorption by up to 0.01 eV (0.5%), a wider cell (where the site was the same) by 0.01 eV (0.6%), and more held layers by 0.07 eV (3.3%), where the percentages are of those energies' mean size.", "method": "Plane-wave PAW DFT. rev-vdW-DF2 made the structures and vibrations, from starts that learned potentials proposed, and r²SCAN+rVV10, optB88-vdW and RPBE are single points on those structures. optB88-vdW is close kin to rev-vdW-DF2, so their agreement shows little, and RPBE has no dispersion, so it binds large fragments too weakly. A star marks what is adsorbed. Each fragment is alone in its cell on a clean face, where a film that grows is crowded and rough. Energies are electronic, with no zero-point energy unless they say so. The slab is Ru64, with its lowest 32 atoms held, in a cell of 1.02 nm² by 22.5 Å, with a dipole correction. Its k-mesh is 2×2 shifted for structures and 3×3 shifted for energies, which are extrapolated from a Gaussian smearing of 0.2 eV. Each energy had a search for lower electronic states. rev-vdW-DF2's also tested for a magnet, and the other methods have spin only where it found one. Free molecules and solids were relaxed in rev-vdW-DF2 too, in cells and meshes of their own, and each method has one cutoff for them and the slab. Atoms count as bonded within 1.22 times the sum of their covalent radii plus 0.1 Å, and hollows of different stacking aren't told apart. Wavenumbers are with the slab held still, so by the reduced mass the stretch of a bond to one of its atoms is too low, by up to about half where that atom is much the lighter.", "search": "The learned potential PET-MAD relaxed 40 starts, which were made by docking it at random sites. It then tried 16 changes to the lowest. Another learned potential relaxed 96 more starts. DFT relaxed 1 of the proposed structures.", "known_errors": ["Against 9 binding energies of H, O and small molecules on Ru, Rh and Ir, derived from measurements, the mean absolute error was 0.33 eV (29% of the mean size) in rev-vdW-DF2, 0.49 (43%) in r²SCAN+rVV10, 0.33 (29%) in optB88-vdW and 0.29 (25%) in RPBE. In rev-vdW-DF2, all of them were too strong. RPBE's error is mostly that of NH₃ and two alkanes, which it binds too weakly or not at all. In rev-vdW-DF2, 7 differences between them of over 0.2 eV (0.61 on average) were 25% off, and 100% had the right sign. So rev-vdW-DF2 missed our pass mark (0.2 eV and 25%, with differences under 50% off and 85% right in sign). Trends between faces are barely tested. No measured case had a halogen, a precursor or a large ligand, or was on Mo or a compound.", "A random 75 early fragments were searched again, about three times as hard and from another seed. In rev-vdW-DF2 that found a state over 0.1 eV lower (3% of a mean formation energy) in 6 of them, by at most 0.8 eV. The larger ones among them had had about 50 to 65 starts on PET-MAD, where later ones have 112."], "formation_energy_eV": {"reaction": "2 NH3(g) → NH2NH* + 1.5 H2(g)", "rev-vdW-DF2": 0.04, "r²SCAN+rVV10": 0.05, "optB88-vdW": 0.08, "RPBE": 1.09, "range": "1.05 eV, 333% of their mean size (0.04 eV without RPBE)", "signs": "agree"}, "in_rev-vdW-DF2": {"bonded": "N to 2 Ru; N to 1 Ru", "bonds_to_the_slab_Å": {"N1–Ru(s)": [2.12, 2.12], "N3–Ru(s)": [2.17]}, "own_bonds_Å": {"N1–H2": 1.03, "N1–N3": 1.45, "N3–H4": 1.03, "N3–H5": 1.03}, "bader_charge_e": -0.27, "bader_charges_e": {"N1": -0.71, "H2": 0.37, "N3": -0.68, "H4": 0.38, "H5": 0.38}, "work_function_eV": {"clean": 5.3, "with_it": 4.3}, "d_band_centre_of_the_bonded_atoms_when_clean_eV": -1.46, "largest_move_of_a_slab_atom_Å": 0.06, "wavenumbers_cm-1": "190 226 338 386 481 608 691 880 1036 1189 1290 1546 3259 3316 3354", "structure_Å": "N1 0.00 0.00 1.68; H2 0.00 -0.62 2.50; N3 0.00 1.40 2.06; H4 0.85 1.64 2.59; H5 -0.85 1.64 2.59; Ru(s) -1.33 -0.24 0.05; Ru(s) 1.33 -0.24 0.05; Ru(s) 0.00 2.16 0.02"}, "run_times": ["a search for a fragment's poses with the learned potential PET-MAD (69 atoms): 149 s on 16 vCPUs (AMD EPYC).", "relaxations with a learned potential, and not DFT (69 atoms): 10 s on one shared H100.", "rev-vdW-DF2 relaxation of a slab, 2 runs (64 to 69 atoms): 29 to 38 s each on 16 vCPUs (AMD EPYC).", "rev-vdW-DF2 single point on a slab, with a search for lower electronic states, 3 runs (64 to 69 atoms): 16 to 310 s each on 16 vCPUs (AMD EPYC).", "r²SCAN+rVV10 single point on a slab, with a search for lower electronic states, 2 runs (64 to 69 atoms): 130 to 174 s each on 16 vCPUs (AMD EPYC).", "optB88-vdW single point on a slab, with a search for lower electronic states, 2 runs (64 to 69 atoms): 32 to 58 s each on 16 vCPUs (AMD EPYC).", "RPBE single point on a slab, with a search for lower electronic states, 2 runs (64 to 69 atoms): 24 to 48 s each on 16 vCPUs (AMD EPYC).", "rev-vdW-DF2 force constants of an adsorbate by finite differences in the DFT code (69 atoms): 463 s on 16 vCPUs (AMD EPYC)."]}